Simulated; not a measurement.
{"formula": "Sr5Ca3Mn5Ti3O24", "space_group": "P1", "property": "magnetic ground state among collinear orders", "method": {"name": "r²SCAN+U (U = 1.7 eV on Mn and 1.4 eV on Ti)", "program": "dft", "known_error": "On oxides and halides with a U in our tests, it told rightly whether a magnet has a net moment or is an antiferromagnet in 158 of 184, missed measured ordered moments by 0.3 μB on average, and gave an order to 10 of 11 that really have none. Its competing phases and elements may have used any of our builds. Put on one zero, their energies agreed within 0.13 meV per atom in nine of ten, but about one magnetic run in fifty ended in another state."}, "notes": ["The moments are spins alone, and a site's is that within a sphere whose radius is about 0.4 of its atom's shortest bond.", "A label such as Mn1 counts that element's sites, in the structure's order.", "In our tests on oxides, the gap in r²SCAN with a U missed measured ones by 0.5 eV on average, and was about as often too wide as too narrow."], "caution": "Some of these results are doubtful; see the notes after them.", "structure": {"cell": {"a": 7.633, "b": 7.629, "c": 7.619, "alpha": 90.01, "beta": 89.99, "gamma": 90.19}, "sites": [["Sr", "1a", 0, 0, 0], ["Sr", "1a", -0.0052, -0.0101, 0.4969], ["Sr", "1a", 0.5109, -0.0026, -0.0007], ["Sr", "1a", 0.5, 0.4883, 0.4956], ["Sr", "1a", 0.5039, 0.9877, 0.4962], ["Ca", "1a", 0.5201, 0.4971, -0.0005], ["Ca", "1a", 0.9987, 0.4986, 0.0002], ["Ca", "1a", 0.9897, 0.48, 0.4962], ["Mn", "1a", 0.25, 0.2456, 0.2479], ["Mn", "1a", 0.7528, 0.2455, 0.749], ["Mn", "1a", 0.7536, 0.7399, 0.2468], ["Mn", "1a", 0.7538, 0.7399, 0.749], ["Mn", "1a", 0.7528, 0.2453, 0.247], ["Ti", "1a", 0.2501, 0.2464, 0.7494], ["Ti", "1a", 0.25, 0.7383, 0.2471], ["Ti", "1a", 0.2501, 0.739, 0.7489], ["O", "1a", -0.0038, 0.2278, 0.7277], ["O", "1a", -0.0018, 0.7584, 0.7699], ["O", "1a", -0.0018, 0.752, 0.2258], ["O", "1a", 0, 0.2329, 0.2726], ["O", "1a", 0.2723, 0.2154, 0.4935], ["O", "1a", 0.2311, 0.4887, 0.2846], ["O", "1a", 0.241, 0.7702, 0.497], ["O", "1a", 0.226, 0.4923, 0.7104], ["O", "1a", 0.262, -0.0026, 0.2182], ["O", "1a", 0.2266, 0.2798, 0.002], ["O", "1a", 0.2702, 0.7, 0.998], ["O", "1a", 0.2664, 0.9938, 0.776], ["O", "1a", 0.5028, 0.2663, 0.2209], ["O", "1a", 0.5067, 0.269, 0.7719], ["O", "1a", 0.5083, 0.7273, 0.261], ["O", "1a", 0.5085, 0.7216, 0.7342], ["O", "1a", 0.7751, 0.2363, 0.9985], ["O", "1a", 0.7309, 0.7486, 0.9979], ["O", "1a", 0.7398, 0.9936, 0.2591], ["O", "1a", 0.734, 0.9933, 0.7363], ["O", "1a", 0.734, 0.2597, 0.4974], ["O", "1a", 0.7808, 0.4928, 0.7656], ["O", "1a", 0.773, 0.4927, 0.2291], ["O", "1a", 0.7773, 0.7221, 0.4973]], "relaxed_in": "r²SCAN+U (U = 1.7 eV on Mn and 1.4 eV on Ti)", "starting_structure": "a calculated one from the Materials Project"}, "values": {"magnetic_order": "ferrimagnetic", "kind_of_order_is_decided_in_this_method": false, "net_moment_μB_per_formula_unit": 3.0, "magnetisation_T": 0.079, "site_moments_μB": {"Mn1": 2.55, "Mn2": 2.52, "Mn3": 2.52, "Mn4": -2.53, "Mn5": -2.54}, "list_of_orders": [{"order": "the ground state's order (spins opposed in all of the Mn2–Mn4 pairs at 3.77 Å, all of the Mn3–Mn5 pairs at 3.77 Å, all of the Mn3–Mn4 pairs at 3.79 Å, all of the Mn1–Mn5 pairs at 3.80 Å, all of the Mn2–Mn5 pairs at 3.82 Å and all of the Mn1–Mn5 pairs at 3.84 Å)", "energy_meV_per_magnetic_atom": -34}, {"order": "spins opposed in all of the Mn2–Mn4 pairs at 3.77 Å, all of the Mn3–Mn5 pairs at 3.77 Å, all of the Mn3–Mn4 pairs at 3.79 Å, all of the Mn1–Mn5 pairs at 3.80 Å, all of the Mn2–Mn5 pairs at 3.82 Å and none of the Mn1–Mn5 pairs at 3.84 Å", "energy_meV_per_magnetic_atom": -34}, {"order": "spins opposed in all of the Mn2–Mn4 pairs at 3.77 Å, all of the Mn3–Mn5 pairs at 3.77 Å, all of the Mn3–Mn4 pairs at 3.79 Å, none of the Mn1–Mn5 pairs at 3.80 Å, all of the Mn2–Mn5 pairs at 3.82 Å and none of the Mn1–Mn5 pairs at 3.84 Å", "energy_meV_per_magnetic_atom": -33}, {"order": "parallel spins", "energy_meV_per_magnetic_atom": 0}]}, "ground_state": {"method": "r²SCAN+U", "program": "dft", "energy_above_hull_meV_per_atom": 30}, "notes_on_the_results": {"notes": ["By their coarse meshes of k-points, the list's energies can be several meV off.", "The magnetic order is undecided, since the lowest states are too close to rank with confidence. One of them has opposed spins and no net moment, and the values are for another. Spins are opposed in all of the Mn2–Mn4 pairs at 3.77 Å and in all of the Mn3–Mn5 pairs at 3.77 Å. The pairs that O bridges at over 140° are Mn–O–Mn at 3.77 to 3.86 Å (165 to 172°), all opposed.", "This is the lowest state found from 63 collinear starts. The list's distances and energies, per Mn, are from rougher runs with fewer k-points, on one structure close to the final one. With the two compared states relaxed and with the full k-points, this state lies 29 meV per Mn below parallel spins. In rougher runs, whose k-points may differ, another magnetic order lies only 1.7 meV per Mn above the one that is given, and has a gap in r²SCAN+U that is about 0.3 eV narrower. The list leaves out further states, from −30 up."]}}